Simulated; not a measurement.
{"formula": "NdHo3S6", "space_group": "P2_1/m", "property": "refractive index and optical absorption", "method": {"name": "r²SCAN by independent particles, moved to HSE06's gap, without excitons, local fields, phonons or spin–orbit coupling", "program": "our DFT code"}, "notes": ["The 4f electrons of Nd and Ho are held in the core, so every transition from or to them is missing, and the real crystal can absorb light below these onsets.", "The onsets share the error of HSE06's gap. In our tests on six semiconductors with 4f electrons in the core, HSE06's gap was narrower than the measured one, mostly an edge of absorption, by 0.35 eV on average and by up to 0.6.", "The remaining notes are on the crystal's structure and ground state.", "Nd and Ho are calculated as trivalent, with their 4f electrons held in the core, so those moments and levels are left out. Their PAW files are pslibrary's, regenerated with an added f projector that was set by agreement with VASP.", "The gap in r²SCAN is typically 20 to 30% too narrow, by our tests."], "caution": "Some of these results are doubtful; see the notes after them.", "structure": {"cell": {"a": 11.026, "b": 3.967, "c": 11.301, "beta": 108.79}, "sites": [["Nd", "2e", 0.0488, 0.25, 0.1946], ["Ho", "2e", 0.1614, 0.25, 0.5866], ["Ho", "2e", 0.4405, 0.25, 0.3326], ["Ho", "2e", 0.6802, 0.25, 0.0021], ["S", "2e", 0.1178, 0.25, 0.9633], ["S", "2e", 0.3949, 0.25, 0.5589], ["S", "2e", 0.4777, 0.25, 0.1118], ["S", "2e", 0.7354, 0.25, 0.7724], ["S", "2e", 0.8036, 0.25, 0.2513], ["S", "2e", 0.918, 0.25, 0.5938]], "relaxed_in": "r²SCAN", "starting_structure": "a calculated one from the Materials Project"}, "values": {"refractive_index_at_long_wavelengths": 2.5, "electronic_permittivity": 6.24, "refractive_index_at_589_nm": 2.67, "refractive_index_at_589_nm_by_polarisation": {"at 6° from a": 2.65, "along b": 2.68, "nearly perpendicular to the ab plane": 2.68}, "birefringence_at_long_wavelengths": 0.025, "birefringence_at_589_nm": 0.037, "abbe_number": null, "onset_of_direct_absorption_at_1_per_μm_eV": 2.47, "onset_above_band_gap_eV": 0.67, "onset_of_direct_absorption_at_10_per_μm_eV": 3.81, "direct_absorption_at_589_nm_per_μm": 0.045, "efficiency_of_an_ideal_solar_cell_0.5_μm_thick_by_direct_absorption_percent": 10.0}, "ground_state": {"method": "r²SCAN", "program": "our DFT code", "energy_above_hull_meV_per_atom": 0, "magnetic_order_without_4f_moments": "none"}, "notes_on_the_results": {"notes": ["Every transition is moved up by 0.47 eV, which makes the least direct gap 1.80 eV, as in HSE06. That is also its band gap.", "The transition across r²SCAN's least direct gap, at Γ, is forbidden or nearly so: its Kane energy 2|p|²/m is under 0.01 eV. The first transition at that point whose mean Kane energy is 1 eV or more lies 1.41 eV higher.", "Direct absorption that is under 1 per μm, but can still matter in a thick piece, begins at the least direct gap of 1.80 eV.", "Some polarisation reaches 1 per μm at 2.35 eV, and at 2.59 eV all of them do, a spread of 0.23 eV. The first polarisation lies at 22° from c and the last along b, 90° apart.", "Up to 9 eV, the mean ε₂, smoothed, has a peak of 9.3 at 5.6 eV.", "Light of 589 nm lies above the direct gap, so the index there is the real part of a complex one, which we haven't tested and which can change fast with the wavelength. The mean index rises by 0.1606 from 656 to 486 nm, for an Abbe number of 10.4, which doesn't count, since the crystal absorbs at or near those wavelengths.", "Sunlight (AM1.5G) offers 19.6 mA/cm² above the band gap of 1.80 eV, of which a film 500 nm thick on a mirror, with no reflection at its front, absorbs 7.4. With only the radiative loss of a perfect absorber with that gap, a film's efficiency would be 10.0%."], "on_the_method": {"known_error": "We have no test with 4f electrons held in the core, and in our tests on 54 other crystals with direct gaps over 1.2 eV, it missed the refractive index measured below the gap by 3% on average."}}, "run_times": {"this_property": ["Our DFT code, HSE06 single point with band energies (20 atoms, 36 k-points, bands at 3 k-points): 25 min on 32 vCPUs (AMD EPYC).", "Our DFT code, r²SCAN single point with independent-particle optics, 2 runs (20 atoms, 48 k-points): 31 s (1 k-point for the optics, 70 empty bands) and 16 min (127 empty bands) on 4 vCPUs (AMD EPYC).", "Together these used 15 vCPU-hours."]}}